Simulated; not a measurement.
{"formula": "CdZnS2", "space_group": "Pna2_1", "property": "self-trapping of a carrier as a small polaron", "of": {"carrier": "hole"}, "method": {"name": "r²SCAN supercell at one k-point, searched from several distortions in PBEsol, with the carrier's self-interaction avoided by taking its energy from an orbital of the distorted, neutral cell and its forces from a run with a twentieth of it, and corrected for the cell's size", "program": "VASP 6.6.1, with our DFT code for the permittivities, and pydefect 0.10.1 for the correction", "known_error": "In 34 cases in oxides and halides, of which only three were free holes, it agreed with measurement on whether a carrier traps itself."}, "notes": ["A starting distortion around a single atom was calculated for S, and for no other element.", "The remaining notes are on the crystal's structure and ground state.", "The gap in r²SCAN is typically 20 to 30% too narrow, by our tests."], "values": {"trapping_energy_eV": 0.0}, "structure": {"cell": {"a": 6.866, "b": 7.988, "c": 6.5}, "sites": [["Cd", "4a", 0.0876, 0.1235, 0], ["Zn", "4a", 0.0781, 0.6261, -0.0003], ["S", "4a", 0.0678, 0.6115, 0.6402], ["S", "4a", 0.097, 0.1386, 0.6083]], "relaxed_in": "r²SCAN", "starting_structure": "a calculated one from the Alexandria database"}, "ground_state": {"method": "r²SCAN", "program": "our DFT code", "energy_above_hull_meV_per_atom": 6, "magnetic_order": "none"}, "notes_on_the_results": {"notes": ["The supercell has 48 atoms, and its images lie 9.5 Å apart. In that cell, at one mean-value k-point, away from Γ, VASP relaxed four starting distortions with PBEsol, and then with r²SCAN the lowest that stayed localised and the likeliest that didn't. In r²SCAN, at that k-point, the undistorted cell's highest filled orbital is 76% on S, 14% on Zn and 10% on Cd, counting only what lies within spheres about the atoms.", "No self-trapped hole was found. Held on a pair of S that were 3.79 Å apart, it costs 0.54 eV more than a free hole at the valence-band top, and is on the verge of spreading out. So the trapping energy is given as 0. A large polaron, wider than the cell, isn't ruled out."]}, "run_times": {"this_property": ["Our DFT code, r²SCAN single point (16 atoms, 36 k-points): 22 s on 4 vCPUs (AMD EPYC).", "Our DFT code, r²SCAN DFPT Γ-point phonons, permittivity and Born charges with their ground state (16 atoms, 48 k-points, 150-point k-mesh for the density and further k-points of its own for the field's response): 2.8 min on 16 vCPUs (AMD EPYC).", "pydefect, finite-size charge corrections, 4 runs: 2 to 3 s each on 4 vCPUs (AMD EPYC), summing to 11 s."]}}